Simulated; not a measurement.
{"formula": "ThCrB4", "space_group": "Pbam", "property": "electric field gradients and quadrupole couplings", "method": {"name": "r²SCAN", "program": "dft", "known_error": "In our tests on 74 crystals, none a known magnet or with a U, 83 quadrupole couplings lay typically 10% from the measured ones, but small ones can be far off, and in four salts with nearly degenerate d orbitals Fe's Mössbauer splittings were mostly 1.6 to 3 times too large."}, "notes": ["The gradients are for atoms at rest. Vzz is the tensor's principal value of largest size. A coupling is the size of eQVzz/h, for the isotope's tabulated quadrupole moment Q (Stone, IAEA, INDC(NDS)-0833, 2021). A site's number counts its element's sites in the structure's order.", "Spin–orbit coupling is left out, which can move the gradients at and beside Th. In our tests it moved some heavy elements' by next to nothing, and Bi's in Bi₂Se₃ by over half.", "We haven't compared a gradient at Th with measurement, so the known error doesn't cover it.", "The gradients are those of the magnetic state, whose order, uneven filling of the orbitals or slight distortion can give a site a gradient or an asymmetry that the structure's symmetry forbids. Where it makes a site's atoms differ, the largest is given. An NQR line leaves out the hyperfine field of that order, which would split it.", "The remaining notes are on the crystal's structure and ground state.", "r²SCAN can give a metal moments that are too large, or that the real one lacks, and can choose the wrong order."], "caution": "Some of these results are doubtful; see the notes after them.", "structure": {"cell": {"a": 6.061, "b": 11.749, "c": 3.621}, "sites": [["Th", "4g", 0.1245, 0.1506, 0], ["Cr", "4g", 0.1287, 0.4135, 0], ["B", "4h", 0.0247, 0.6872, 0.5], ["B", "4h", 0.1104, 0.5445, 0.5], ["B", "4h", 0.1425, 0.967, 0.5], ["B", "4h", 0.2217, 0.8174, 0.5]], "relaxed_in": "r²SCAN", "starting_structure": "a measured one from the Crystallography Open Database"}, "values": {"sites": {"Th": {"Vzz_1e21_V_per_m2": 13.0, "asymmetry": 0.57, "isotope": "229Th", "quadrupole_coupling_size_MHz": 977, "highest_NQR_line_MHz": 277}, "Cr": {"Vzz_1e21_V_per_m2": 4.62, "asymmetry": 0.24, "isotope": "53Cr", "quadrupole_coupling_size_MHz": 16.7, "highest_NQR_line_MHz": 8.45}, "B1": {"Vzz_1e21_V_per_m2": -0.33, "asymmetry": 0.34, "Vzz_axis": "towards a neighbouring B", "isotope": "11B", "quadrupole_coupling_size_MHz": 0.328, "highest_NQR_line_MHz": 0.167}, "B2": {"Vzz_1e21_V_per_m2": 0.75, "asymmetry": 0.38, "Vzz_axis": "along c", "isotope": "11B", "quadrupole_coupling_size_MHz": 0.738, "highest_NQR_line_MHz": 0.378}, "B3": {"Vzz_1e21_V_per_m2": -0.35, "asymmetry": 0.38, "Vzz_axis": "towards a neighbouring B", "isotope": "11B", "quadrupole_coupling_size_MHz": 0.341, "highest_NQR_line_MHz": 0.174}, "B4": {"Vzz_1e21_V_per_m2": 0.11, "asymmetry": 0.5, "Vzz_axis": "towards a neighbouring B", "isotope": "11B", "quadrupole_coupling_size_MHz": 0.106, "highest_NQR_line_MHz": 0.055}}}, "ground_state": {"method": "r²SCAN", "program": "dft", "energy_above_hull_meV_per_atom": 0, "magnetic_order": "antiferromagnetic"}, "notes_on_the_results": {"notes": ["By Löwdin's projections, B1's p orbital along the axis of Vzz holds 0.84 electrons, and the two across it 0.84 each on average; B2's p orbital along the axis of Vzz holds 0.86 electrons, and the two across it 0.86 each on average; B3's p orbital along the axis of Vzz holds 0.84 electrons, and the two across it 0.85 each on average. These counts move charge from anions to cations, so they compare only between sites with like neighbours, and to about 0.03 electron. In our tests an imbalance of under 0.2 electron followed the gradient poorly.", "At Th and Cr, a coarser mesh of k-points may change the gradient by up to a quarter, or by 0.04 × 10²¹ V/m² where it is small.", "The remaining notes are on the crystal's structure and ground state.", "An estimate puts this formula's other structure higher. It rests on a stored DFT result in the DFT code's r²SCAN."]}, "run_times": {"this_property": ["r²SCAN single point with electric field gradients, 2 runs (24 atoms, spin-polarised): 66 s (324 k-points) and 1.7 min (728 k-points) on 16 vCPUs (AMD EPYC).", "r²SCAN single point (24 atoms, 324 k-points, spin-polarised): 76 s on 16 vCPUs (AMD EPYC).", "Together these used 65 vCPU-minutes."]}}